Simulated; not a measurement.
{"formula": "SrZr4(PO4)6", "space_group": "R-3", "property": "point defect", "of": {"defect": "F on O's site", "site": ["O", "18f", 0.0652, 0.2187, 0.6975]}, "method": {"name": "r²SCAN supercell at one k-point, searched from several starting structures in PBEsol, corrected for its size, and set against HSE06's band edges", "program": "VASP 6.6.1, with our DFT code for the band edges and the permittivity, and pydefect 0.10.1 for the correction"}, "notes": ["Only the nearest neighbours are listed, so longer bonds may be left out.", "The remaining notes are on the crystal's structure and ground state.", "The gap in r²SCAN is typically 20 to 30% too narrow, by our tests."], "caution": "Some of these results are doubtful; see the notes after them.", "structure": {"cell": {"a": 8.738, "c": 23.458}, "sites": [["Sr", "3a", 0, 0, 0], ["Zr", "6c", 0, 0, 0.1496], ["Zr", "6c", 0, 0, 0.3559], ["P", "18f", 0.0083, 0.2907, 0.7476], ["O", "18f", 0.0025, 0.1822, 0.0881], ["O", "18f", 0.0035, 0.8086, 0.1972], ["O", "18f", 0.0568, 0.2201, 0.4029], ["O", "18f", 0.0652, 0.2187, 0.6975]], "relaxed_in": "r²SCAN", "starting_structure": "a calculated one from the Materials Project"}, "values": {"stable_charges": null, "transition_levels": null, "formation_energy_with_fermi_level_at_valence_band_top_eV": null, "formation_energy_with_fermi_level_in_mid_gap_eV": null}, "ground_state": {"method": "r²SCAN", "program": "our DFT code", "energy_above_hull_meV_per_atom": 0, "magnetic_order": "none"}, "notes_on_the_results": {"notes": ["Charges from +1 to −1 were calculated, in a supercell of 105 atoms whose images lie 9.3 Å apart. There, at one mean-value k-point, away from Γ, VASP relaxed 13 defect structures with PBEsol, and then, with r²SCAN, the best at each charge that the defect held. A relaxation stops, often at its first step in the second functional, once it is predicted to gain under 4 meV more in the first or 8 meV in the second, and that gain is counted. One that runs out of steps may have up to 50 meV left. The size correction (after Kumagai and Oba) uses a static permittivity of 8.9 to 11.9 by axis. Of three sites it is on the one that is lowest at a charge of +1, by 0.06 and 0.19 eV in PBEsol. Its other charges were started only there, and on another site its levels may differ. Of the four sites that O has, only three were calculated.", "The band edges are HSE06's, by our DFT code, 6.4 eV apart. Aligned by the mean electrostatic potential, HSE06's valence-band top lies 0.81 eV below r²SCAN's, and its conduction-band bottom 0.39 eV above r²SCAN's, whose gap is 5.21 eV with the supercell's settings. Unless it is said below, a deep level stays put while those edges move, so its depth changes by that edge's shift.", "The defect's levels aren't settled, since at a charge of 0 a run didn't finish or didn't settle.", "The study goes on without counting those runs of the defect, so none of the numbers below is settled. As the Fermi level rises through the gap, the defect's charge goes from +1 to −1. (+1/−1) lies 4.22 eV above the valence-band top and 2.19 eV below the conduction-band bottom. It takes more than one electron at once (negative U), and there the charge 0 lies 0.47 eV higher. A missing state could only deepen the donor level.", "At a charge of +1, it has 1 P at 1.62 Å and 1 Zr at 2.37 Å, where O had 1 P at 1.53 Å and 1 Zr at 2.11 Å. At a charge of −1, it has 1 Zr at 2.03 Å and 1 Sr at 2.42 Å, where O had 1 P at 1.53 Å and 1 Zr at 2.11 Å (of which 1 P is now 3.36 Å away), and lies 0.5 Å off the site, and one P atom has moved 1.5 Å away from the defect's site.", "Formation energy, not settled: 0.38 eV with the Fermi level in mid-gap (−2.83 eV at the valence-band top and −0.80 eV at the conduction-band bottom), under the conditions of growth that favour the defect most, with chemical potentials, counted from the elements at 0 K, of −3.88 eV for F and −3.41 eV for O, in equilibrium with elemental P, solid ZrP₂O₇ (structure by analogy), solid Zr₂O(PO₄)₂ from the Materials Project and solid SrZrF₆ from the Materials Project. Where the energy is below zero, the defect would form until it had moved the Fermi level.", "At a charge of −1 the defect can capture a hole from the valence-band top, which frees 3.75 eV. Its luminescence isn't settled, since its levels aren't, so these numbers are only for information. The atoms then move, by 2.9 amu^½ Å in mass-weighted distance, and give 1.72 eV to phonons, so the emission peaks at 2.04 eV. Of that relaxation, 0.38 eV is the correction for the cell's size, mostly for the ions' polarisation beyond it. The motion and its forces are only those within the cell. By the forces that set off that motion, the phonons' mean energy is 86 meV, and so the Huang–Rhys factor is 20. That makes the band 0.90 eV wide at half its height in the cold, and 0.94 eV at 300 K. The two states' parabolas cross 0.61 eV up, which is the classical barrier to capture without light. Any error in HSE06's gap passes into these energies. This capture is at the level (0/−1), 3.75 eV above the valence-band top and 2.66 eV below the conduction-band bottom. That isn't among the levels above, since the state at a charge of 0 misses being stable by 0.47 eV where it comes nearest. In that state, with one unpaired electron and 46% of the atoms' spin on one P, it has 1 Zr at 2.05 Å and 1 Sr at 2.46 Å, where O had 1 P at 1.53 Å and 1 Zr at 2.11 Å (of which 1 P is now 3.07 Å away), and lies 0.5 Å off the site, and one P atom has moved 1.2 Å away from the defect's site.", "At a charge of 0 at least one starting structure didn't settle, or rearranged the whole cell, and is left out."], "on_the_method": {"known_error": "Twenty donors' levels were 0.15 eV from measured ones on average, but the seven deeper than 0.1 eV were 0.4 off and the worst 1.4; formation energies were 0.5 eV off for Schottky and Frenkel pairs, nearly all in halides, and a like calculation of neutral oxygen vacancies was 0.8 eV off."}}, "run_times": {"this_property": ["Our DFT code, r²SCAN single point (35 atoms, 25 k-points): 13 s on 4 vCPUs (AMD EPYC).", "Our DFT code, HSE06 single point with band energies (35 atoms, 16 k-points, bands at 1 k-point): 96 s on 16 vCPUs (AMD EPYC).", "Our DFT code, r²SCAN single point with band energies (35 atoms, 50 k-points, bands at 4 k-points): 13 s on 16 vCPUs (AMD EPYC).", "Our DFT code, r²SCAN DFPT Γ-point phonons, permittivity and Born charges with their ground state (35 atoms, 25 k-points, further k-points of its own for the field's response): 83 s on 16 vCPUs (AMD EPYC).", "pydefect, finite-size charge corrections, 13 runs: 2 to 4 s each on 4 vCPUs (AMD EPYC), summing to 36 s.", "Its runs, timed or not, include those on the perfect crystal, and any on an element, but not those behind its hull of competing phases."]}}